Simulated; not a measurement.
{"material": "amorphous Zr₆₀La₄₀ oxide", "family": "amorphous high-κ oxides", "design": {"base": "Zr", "second": "La", "second_percent": 40, "third": null, "third_percent": 0, "fourth": null, "fourth_percent": 0, "nitrogen": 0}, "nominal_atomic_percent": {"La": 14.29, "O": 64.29, "Zr": 21.43}, "method": "One cell of this glass, which learned potentials quenched from the melt and DFT then relaxed. One cell's values scatter about the glass's. Springs kept the hot anions from pairing. So fast a quench leaves more disorder than a real glass has, and the composition may really crystallise or unmix. VASP then calculated the cells in r²SCAN+rVV10 at one k-point, without spin. A cell counts as relaxed if no force is over 0.15 eV/Å. A learned potential proposes how the ions follow a strain or a field, and directions in which it slides are pinned. That can leave one cell's modulus a fifth too high. The moduli are Voigt's averages, an upper bound. Neighbours are counted within 1.32 times the cation's usual distance to its three nearest anions, and their means are over the cations. The mean bond length averages each kind of bond's median. The formation energy is from the elements' crystals and molecules, whose runs had their own cutoff and k-meshes, with no correction. The electrons' responses are plain r²SCAN's. The spectrum is of independent electrons on a finer mesh, with the empty bands raised by HSE06's shift. Tauc's line is fitted where α is 30,000 to 200,000 per cm, and no gap is given where it ends well below the cells' lowest transitions. The index is at 633 nm, from ε∞ in a finite field, with that spectrum's dispersion.", "check_against_measurements": {"summary": "Against measurements on dense films and bulk glasses of oxides and oxynitrides, this method's mean error, and its root-mean-square error in a change, were: density 1% low and 5% (45 cases); Young's modulus 18% low and 21% (29 cases); index 1% high and 3% (34 cases); dielectric constant κ 3% low and 37% (76 cases); Tauc gap 13% low and 23% (31 cases, and 1 with no value). Over amorphous materials of all sorts, they were 1% high and 2% for 50 bond lengths, and 1% high and 13% for 53 coordination numbers. No formation energy or thermal conductivity was compared.", "properties": {"density": {"bar": "met", "least_change_taken_as_resolved": "12%"}, "Young's modulus": {"bar": "missed, with an error in a change of 21% (23% among films), against a bar of 11% and 64% for predicting no change", "least_change_taken_as_resolved": "26%"}, "refractive index": {"bar": "missed, with an error in a change of 4.1% among films, against a bar of 3.5% and 19% for predicting no change", "least_change_taken_as_resolved": "7%"}, "dielectric constant κ": {"bar": "missed, with an error in a change of 37% (45% among films), against a bar of 15% and 90% for predicting no change", "least_change_taken_as_resolved": "57%"}, "Tauc gap": {"bar": "missed, with an error in a change of 23%, against a bar of 9% and 39% for predicting no change", "least_change_taken_as_resolved": "26%"}, "mean bond length": {"bar": "missed, with an error in a change of 2.7% among films, against a bar of 2% and 22% for predicting no change", "least_change_taken_as_resolved": "4%"}, "mean coordination number": {"bar": "missed, with an error in a change of 13% (15% among films), against a bar of 10% and 69% for predicting no change", "least_change_taken_as_resolved": "17%"}}}, "known_limit": "In the comparison with measurements, five of nine films with much La or Zr had a calculated κ of 1.6 to 1.8 times the measured one, though two of LaLuO₃ had a third too little. So a rise in κ that comes from adding either may not be real.", "atoms_in_the_cell": {"La": 14, "O": 63, "Zr": 21}, "density_g_per_cm3": 5.74, "youngs_modulus_gpa": 108.551, "mean_coordination": 6.514, "mean_bond_length_angstrom": 2.284, "formation_energy_ev_per_atom": -3.71, "static_dielectric_constant": 23.315, "refractive_index": 2.116, "tauc_gap_ev": 5.137, "bulk_modulus_gpa": 94.516, "shear_modulus_gpa": 41.476, "electronic_dielectric_constant": 4.334, "hse06_gap_between_levels_at_gamma_ev": 5.146, "failures": [], "structure_from_the_learned_potential": {"cubic_cell_side_angstrom": 11.224, "positions_angstrom": {"La": [[3.855, 1.464, 2.539], [6.015, 10.715, 11.135], [1.995, 2.985, 5.885], [2.336, 10.317, 4.92], [6.095, 2.426, 6.31], [2.781, 5.564, 1.421], [9.378, 3.777, 8.556], [1.612, 10.239, 0.337], [7.047, 7.444, 1.581], [5.36, 9.732, 7.163], [7.67, 7.28, 8.822], [7.573, 10.642, 3.58], [10.825, 8.201, 2.759], [1.293, 9.013, 7.884]], "O": [[1.192, 4.91, 10.657], [0.19, 5.318, 8.131], [0.852, 4.912, 5.095], [3.261, 9.16, 6.641], [0.018, 8.102, 0.477], [2.666, 8.325, 3.667], [0.893, 3.975, 1.814], [0.47, 1.379, 1.296], [10.609, 2.915, 3.849], [6.123, 9.448, 2.262], [0.937, 7.547, 5.94], [9.672, 5.702, 1.71], [2.761, 9.487, 9.65], [6.51, 5.228, 8.141], [8.827, 2.918, 1.305], [4.965, 0.013, 9.014], [10.391, 8.197, 9.093], [6.808, 4.595, 1.935], [10.373, 10.808, 7.961], [2.002, 1.159, 10.137], [0.712, 10.292, 2.962], [3.919, 5.525, 10.021], [8.381, 1.822, 7.162], [3.762, 10.714, 1.129], [5.66, 4.636, 5.703], [5.029, 7.629, 8.498], [7.843, 9.814, 8.271], [3.918, 1.631, 6.566], [11.086, 2.345, 7.07], [1.105, 6.379, 2.953], [4.151, 10.611, 3.744], [6.816, 5.937, 10.846], [1.872, 0.298, 7.61], [4.418, 6.815, 5.003], [9.404, 5.649, 10.084], [6.742, 0.046, 5.916], [8.117, 8.701, 10.84], [9.999, 0.52, 5.051], [1.823, 1.396, 4.114], [6.991, 6.447, 3.882], [1.774, 7.107, 9.313], [2.12, 3.087, 8.429], [7.819, 2.281, 4.422], [8.278, 0.297, 10.638], [6.282, 1.094, 1.849], [4.794, 6.777, 2.255], [5.339, 3.069, 3.554], [9.378, 0.367, 2.224], [4.959, 2.859, 8.81], [9.941, 6.466, 4.39], [3.05, 5.542, 6.937], [7.577, 3.489, 10.179], [2.816, 8.005, 0.817], [9.401, 4.376, 6.279], [10.862, 11.031, 10.463], [6.581, 7.654, 6.446], [3.25, 4.91, 3.69], [5.278, 8.551, 11.223], [10.704, 2.479, 10.122], [8.626, 9.441, 5.445], [9.103, 6.997, 6.911], [8.571, 8.53, 3.089], [3.227, 3.06, 0.768]], "Zr": [[8.204, 7.475, 5.066], [3.775, 7.836, 10.141], [5.086, 6.258, 6.809], [4.123, 8.902, 2.273], [10.958, 4.861, 3.129], [11.145, 0.891, 3.282], [7.131, 2.703, 2.606], [2.209, 5.085, 8.762], [9.555, 2.531, 5.543], [8.344, 4.746, 0.455], [3.549, 1.365, 8.603], [0.382, 1.112, 8.65], [9.683, 1.262, 0.415], [5.78, 4.431, 9.755], [5.326, 5.272, 3.746], [2.397, 6.555, 4.727], [10.761, 6.047, 6.312], [8.663, 10.936, 6.737], [9.31, 9.87, 9.768], [1.367, 2.893, 0.116], [11.153, 6.738, 10.289]]}}, "structure_relaxed_by_dft": {"cubic_cell_side_angstrom": 11.209, "positions_angstrom": {"La": [[3.858, 1.462, 2.538], [6.029, 10.698, 11.12], [1.999, 2.993, 5.861], [2.362, 10.305, 4.925], [6.08, 2.406, 6.263], [2.783, 5.561, 1.425], [9.339, 3.773, 8.531], [1.605, 10.23, 0.344], [7.035, 7.431, 1.578], [5.354, 9.726, 7.151], [7.646, 7.272, 8.816], [7.583, 10.63, 3.577], [10.831, 8.192, 2.762], [1.276, 8.997, 7.874]], "O": [[1.187, 4.912, 10.648], [0.185, 5.332, 8.129], [0.858, 4.916, 5.096], [3.254, 9.079, 6.636], [11.184, 8.146, 0.462], [2.675, 8.305, 3.659], [0.902, 3.964, 1.811], [0.492, 1.377, 1.291], [10.621, 2.914, 3.855], [6.119, 9.428, 2.295], [0.903, 7.57, 5.908], [9.68, 5.712, 1.681], [2.75, 9.478, 9.639], [6.482, 5.218, 8.14], [8.83, 2.925, 1.319], [4.975, 0.013, 9.008], [10.362, 8.172, 9.064], [6.79, 4.589, 1.936], [10.355, 10.792, 7.959], [2.007, 1.166, 10.113], [0.732, 10.277, 2.975], [3.899, 5.541, 10.012], [8.353, 1.824, 7.147], [3.742, 10.709, 1.145], [5.653, 4.63, 5.707], [5.064, 7.641, 8.513], [7.82, 9.802, 8.261], [3.916, 1.599, 6.55], [11.064, 2.343, 7.062], [1.109, 6.366, 2.956], [4.17, 10.597, 3.751], [6.805, 5.927, 10.837], [1.861, 0.272, 7.589], [4.425, 6.803, 4.986], [9.381, 5.648, 10.06], [6.74, 0.031, 5.885], [8.068, 8.704, 10.824], [10.008, 0.511, 5.042], [1.84, 1.391, 4.116], [6.981, 6.43, 3.874], [1.764, 7.109, 9.312], [2.098, 3.083, 8.4], [7.824, 2.259, 4.397], [8.273, 0.296, 10.619], [6.263, 1.091, 1.812], [4.777, 6.76, 2.255], [5.339, 3.037, 3.579], [9.382, 0.369, 2.216], [4.93, 2.864, 8.799], [9.92, 6.435, 4.375], [3.038, 5.567, 6.928], [7.557, 3.476, 10.178], [2.788, 7.991, 0.817], [9.394, 4.364, 6.263], [10.851, 11.021, 10.447], [6.554, 7.67, 6.417], [3.245, 4.884, 3.707], [5.243, 8.542, 0.051], [10.687, 2.492, 10.104], [8.637, 9.422, 5.446], [9.067, 6.957, 6.898], [8.574, 8.508, 3.094], [3.247, 3.075, 0.743]], "Zr": [[8.192, 7.461, 5.053], [3.764, 7.827, 10.129], [5.076, 6.262, 6.8], [4.122, 8.892, 2.263], [10.943, 4.856, 3.122], [11.149, 0.894, 3.273], [7.12, 2.691, 2.59], [2.199, 5.083, 8.753], [9.547, 2.518, 5.534], [8.339, 4.744, 0.452], [3.551, 1.359, 8.591], [0.392, 1.118, 8.633], [9.676, 1.266, 0.404], [5.759, 4.419, 9.763], [5.322, 5.248, 3.743], [2.403, 6.557, 4.74], [10.744, 6.044, 6.307], [8.654, 10.919, 6.736], [9.303, 9.849, 9.761], [1.374, 2.899, 0.113], [11.126, 6.734, 10.287]]}}, "run_times": ["melt and quench on the learned potential PET-MAD-S 1.6, 6 runs (98 atoms): 3,520 to 15,128 s each on 4 vCPUs (AMD EPYC, Intel Xeon).", "r²SCAN+rVV10 relaxation in VASP, 6 runs (98 atoms): 391 to 1,159 s each on 16 vCPUs (AMD EPYC, Intel Xeon).", "r²SCAN response to a field in VASP, 4 runs (98 atoms): 1,867 to 3,916 s each on 16 vCPUs (AMD EPYC, Intel Xeon).", "r²SCAN+rVV10 force constants in VASP, 4 runs (98 atoms): 800 to 982 s each on 16 vCPUs (AMD EPYC, Intel Xeon).", "r²SCAN+rVV10 elastic constants in VASP, 6 runs (98 atoms): 1,398 to 2,228 s each on 16 vCPUs (AMD EPYC).", "HSE06 levels in VASP, 4 runs (98 atoms): 412 to 696 s each on 16 vCPUs (AMD EPYC, Intel Xeon).", "r²SCAN optical spectrum in VASP, 4 runs (98 atoms): 985 to 1,517 s each on 16 vCPUs (AMD EPYC, Intel Xeon).", "r²SCAN response to a field in VASP (again, by damped steps, as the Born charges had missed their sum rule) (98 atoms): 6,436 s on 16 vCPUs (AMD EPYC)."]}